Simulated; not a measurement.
{"series": "The Al–Li system: Hall coefficients", "what_changes": "the structure, and the share of Li where the formulas differ", "about": "These values are gathered from the members' own records, and the series may have further members that aren't given here. A pair of members is compared in the methods that have both. The methods disagree on it if two put it in opposite orders, each by more than any stated margin, and it's otherwise too close to tell if one is within that margin. Signs are counted likewise. A percentage is null where the mean size is within the margin. Agreement between methods doesn't show that they're right.", "quantities": [{"quantity": "the mean weak-field Hall coefficient at 295 K, for equal mean free paths, in 1e-10 m³/C", "methods_and_checks": ["Plane-wave PAW DFT, on perfect crystals at zero pressure, some of which may really be disordered, or stable only at another pressure or temperature. The main method is r²SCAN. Every method takes the main one's 0 K lattice. The transport is semiclassical, and the scattering isn't calculated: all states are assumed to have equal paths. The mean is a third of the Hall tensor's trace, and is negative for electrons. Our Hall coefficients missed their lab check, which was fixed beforehand for equal paths. In 15 nonmagnetic compounds at room temperature, two of them silicides and none an aluminide, the main method's differed from the measured ones by a median 59%, with one sign wrong, and 5 of 14 elements' signs were wrong too. For equal times the compounds' differed by 57%, with no sign wrong. With the phonons' own scattering they differed by 39%, with no sign wrong, in the 14 that gave a value. Most of the measurements are of films or were read off figures, and three doubtful ones were left out. Other studies of three of our worst misses, which we looked for only afterwards, differ from those used by up to tenfold and lie nearer to ours, so these figures may overstate our errors up to twofold."], "members": [{"member": "Al3Li (Pm-3m)", "note": "The mean Hall coefficient's sign depends on the scattering: r²SCAN's for equal paths is the opposite of that for equal times and the phonons' own scattering in r²SCAN, PBEsol and RPBE, and so may be wrong. In r²SCAN its bands' parts of the mean Hall coefficient for equal paths nearly cancel, so unequal scattering could change even its sign.", "r²SCAN": -0.093, "PBEsol": -0.078, "LAK": -0.113, "HSE06": -0.134}, {"member": "LiAl (Fd-3m)", "note": "The mean Hall coefficient's sign depends on the scattering: r²SCAN's for equal paths is the opposite of that for equal times and the phonons' own scattering in r²SCAN, PBEsol and RPBE, and so may be wrong. In r²SCAN its bands' parts of the mean Hall coefficient for equal paths nearly cancel, so unequal scattering could change even its sign.", "r²SCAN": -1.5, "PBEsol": -2.18, "LAK": 1.23, "HSE06": 1.2}, {"member": "Li3Al2 (R-3m)", "r²SCAN": 3.83, "PBEsol": 3.76, "LAK": 3.92, "HSE06": 3.9}, {"member": "Li9Al4 (C2/m)", "note": "For a field along at least one axis, the Hall coefficient's sign depends on the scattering. In r²SCAN its bands' parts of the mean Hall coefficient for equal paths nearly cancel, so unequal scattering could change even its sign.", "r²SCAN": -0.509, "PBEsol": -0.311, "LAK": -0.885, "HSE06": -0.711}], "agreement": {"margin": 0.05, "all methods": {"on_each_member's_sign": {"agree": 3, "disagree": 1}, "on_each_pair's_order": {"agree": 4, "disagree": 2}}, "PBEsol against r²SCAN": {"on_each_member's_sign": {"agree": 4, "disagree": 0}, "on_each_pair's_order": {"agree": 6, "disagree": 0}, "mean_difference": -0.134, "mean_absolute_difference_as_percent_of_the_mean_size": 16.2, "mean_absolute_difference_in_changes_between_members_as_percent_of_their_mean_size": 16.6}, "LAK against r²SCAN": {"on_each_member's_sign": {"agree": 3, "disagree": 1}, "on_each_pair's_order": {"agree": 4, "disagree": 2}, "mean_difference": 0.606, "mean_absolute_difference_as_percent_of_the_mean_size": 54.2, "mean_absolute_difference_in_changes_between_members_as_percent_of_their_mean_size": 57.5}, "HSE06 against r²SCAN": {"on_each_member's_sign": {"agree": 3, "disagree": 1}, "on_each_pair's_order": {"agree": 4, "disagree": 2}, "mean_difference": 0.632, "mean_absolute_difference_as_percent_of_the_mean_size": 50.8, "mean_absolute_difference_in_changes_between_members_as_percent_of_their_mean_size": 53.7}}}, {"quantity": "the mean weak-field Hall coefficient at 295 K, for equal relaxation times, in 1e-10 m³/C", "methods_and_checks": ["Plane-wave PAW DFT, on perfect crystals at zero pressure, some of which may really be disordered, or stable only at another pressure or temperature. The main method is r²SCAN. Every method takes the main one's 0 K lattice. The transport is semiclassical, and the scattering isn't calculated: all states are assumed to have equal times. The mean is a third of the Hall tensor's trace, and is negative for electrons. Our Hall coefficients missed their lab check, which was fixed beforehand for equal paths. In 15 nonmagnetic compounds at room temperature, two of them silicides and none an aluminide, the main method's differed from the measured ones by a median 59%, with one sign wrong, and 5 of 14 elements' signs were wrong too. For equal times the compounds' differed by 57%, with no sign wrong. With the phonons' own scattering they differed by 39%, with no sign wrong, in the 14 that gave a value. Most of the measurements are of films or were read off figures, and three doubtful ones were left out. Other studies of three of our worst misses, which we looked for only afterwards, differ from those used by up to tenfold and lie nearer to ours, so these figures may overstate our errors up to twofold."], "members": [{"member": "Al3Li (Pm-3m)", "note": "The mean Hall coefficient's sign depends on the scattering: r²SCAN's for equal paths is the opposite of that for equal times and the phonons' own scattering in r²SCAN, PBEsol and RPBE, and so may be wrong. In r²SCAN its bands' parts of the mean Hall coefficient for equal paths nearly cancel, so unequal scattering could change even its sign.", "r²SCAN": 0.255, "PBEsol": 0.235, "LAK": 0.246, "HSE06": 0.195}, {"member": "LiAl (Fd-3m)", "note": "The mean Hall coefficient's sign depends on the scattering: r²SCAN's for equal paths is the opposite of that for equal times and the phonons' own scattering in r²SCAN, PBEsol and RPBE, and so may be wrong. In r²SCAN its bands' parts of the mean Hall coefficient for equal paths nearly cancel, so unequal scattering could change even its sign.", "r²SCAN": 34.9, "PBEsol": 19.2, "LAK": 52.4, "HSE06": 50.8}, {"member": "Li3Al2 (R-3m)", "r²SCAN": 2.63, "PBEsol": 2.74, "LAK": 2.56, "HSE06": 2.62}, {"member": "Li9Al4 (C2/m)", "note": "For a field along at least one axis, the Hall coefficient's sign depends on the scattering. In r²SCAN its bands' parts of the mean Hall coefficient for equal paths nearly cancel, so unequal scattering could change even its sign.", "r²SCAN": -0.274, "PBEsol": -0.244, "LAK": -0.337, "HSE06": -0.246}], "agreement": {"margin": 0.05, "all methods": {"on_each_member's_sign": {"agree": 4, "disagree": 0}, "on_each_pair's_order": {"agree": 6, "disagree": 0}}, "PBEsol against r²SCAN": {"on_each_member's_sign": {"agree": 4, "disagree": 0}, "on_each_pair's_order": {"agree": 6, "disagree": 0}, "mean_difference": -3.89, "mean_absolute_difference_as_percent_of_the_mean_size": 41.7, "mean_absolute_difference_in_changes_between_members_as_percent_of_their_mean_size": 44.0}, "LAK against r²SCAN": {"on_each_member's_sign": {"agree": 4, "disagree": 0}, "on_each_pair's_order": {"agree": 6, "disagree": 0}, "mean_difference": 4.34, "mean_absolute_difference_as_percent_of_the_mean_size": 46.4, "mean_absolute_difference_in_changes_between_members_as_percent_of_their_mean_size": 48.9}, "HSE06 against r²SCAN": {"on_each_member's_sign": {"agree": 4, "disagree": 0}, "on_each_pair's_order": {"agree": 6, "disagree": 0}, "mean_difference": 3.96, "mean_absolute_difference_as_percent_of_the_mean_size": 42.0, "mean_absolute_difference_in_changes_between_members_as_percent_of_their_mean_size": 44.4}}}, {"quantity": "the mean weak-field Hall coefficient at 295 K, for the phonons' own scattering, in 1e-10 m³/C", "methods_and_checks": ["Plane-wave PAW DFT, on perfect crystals at zero pressure, some of which may really be disordered, or stable only at another pressure or temperature. The main method is r²SCAN. The linearised Boltzmann equation was solved at 295 K, at each functional's own 0 K lattice and without spin–orbit coupling, with harmonic phonons and their couplings from density-functional perturbation theory. It leaves out thermal expansion, anharmonicity, defects and all other scattering. The mean is a third of the Hall tensor's trace, and is negative for electrons. Our Hall coefficients missed their lab check, which was fixed beforehand for equal paths. In 15 nonmagnetic compounds at room temperature, two of them silicides and none an aluminide, the main method's differed from the measured ones by a median 59%, with one sign wrong, and 5 of 14 elements' signs were wrong too. For equal times the compounds' differed by 57%, with no sign wrong. With the phonons' own scattering they differed by 39%, with no sign wrong, in the 14 that gave a value. Most of the measurements are of films or were read off figures, and three doubtful ones were left out. Other studies of three of our worst misses, which we looked for only afterwards, differ from those used by up to tenfold and lie nearer to ours, so these figures may overstate our errors up to twofold."], "members": [{"member": "Al3Li (Pm-3m)", "r²SCAN": 0.199, "PBEsol": 0.212, "RPBE": 0.154}, {"member": "LiAl (Fd-3m)", "r²SCAN": 32.1, "PBEsol": 16.7, "RPBE": 16.8}], "agreement": {"margin": 0.05, "all methods": {"on_each_member's_sign": {"agree": 2, "disagree": 0}, "on_each_pair's_order": {"agree": 1, "disagree": 0}}, "PBEsol against r²SCAN": {"on_each_member's_sign": {"agree": 2, "disagree": 0}, "on_each_pair's_order": {"agree": 1, "disagree": 0}, "mean_difference": -7.69, "mean_absolute_difference_as_percent_of_the_mean_size": 47.7, "mean_absolute_difference_in_changes_between_members_as_percent_of_their_mean_size": 48.3}, "RPBE against r²SCAN": {"on_each_member's_sign": {"agree": 2, "disagree": 0}, "on_each_pair's_order": {"agree": 1, "disagree": 0}, "mean_difference": -7.67, "mean_absolute_difference_as_percent_of_the_mean_size": 47.5, "mean_absolute_difference_in_changes_between_members_as_percent_of_their_mean_size": 47.8}}}, {"quantity": "the transverse magnetoresistance at 295 K, in 10 T and for a path of 10 nm, in %", "methods_and_checks": ["Plane-wave PAW DFT, on perfect crystals at zero pressure, some of which may really be disordered, or stable only at another pressure or temperature. The main method is r²SCAN. Every method takes the main one's 0 K lattice. The transport is semiclassical, and the scattering isn't calculated: all states are assumed to have equal paths. It's a mean over three axes at right angles, and has no lab check."], "members": [{"member": "Al3Li (Pm-3m)", "r²SCAN": 0.66, "PBEsol": 0.68, "LAK": 0.64, "HSE06": 0.63}, {"member": "LiAl (Fd-3m)", "r²SCAN": 4.2, "PBEsol": 3.6, "LAK": 5.0, "HSE06": 5.0}, {"member": "Li3Al2 (R-3m)", "r²SCAN": 0.92, "PBEsol": 0.93, "LAK": 0.91, "HSE06": 0.93}, {"member": "Li9Al4 (C2/m)", "r²SCAN": 2.2, "PBEsol": 2.3, "LAK": 2.1, "HSE06": 2.1}], "agreement": {"margin": 0.01, "all methods": {"on_each_member's_sign": {"agree": 4, "disagree": 0}, "on_each_pair's_order": {"agree": 6, "disagree": 0}}, "PBEsol against r²SCAN": {"on_each_member's_sign": {"agree": 4, "disagree": 0}, "on_each_pair's_order": {"agree": 6, "disagree": 0}, "mean_difference": -0.118, "mean_absolute_difference_as_percent_of_the_mean_size": 9.1, "mean_absolute_difference_in_changes_between_members_as_percent_of_their_mean_size": 17.7}, "LAK against r²SCAN": {"on_each_member's_sign": {"agree": 4, "disagree": 0}, "on_each_pair's_order": {"agree": 6, "disagree": 0}, "mean_difference": 0.167, "mean_absolute_difference_as_percent_of_the_mean_size": 11.7, "mean_absolute_difference_in_changes_between_members_as_percent_of_their_mean_size": 22.8}, "HSE06 against r²SCAN": {"on_each_member's_sign": {"agree": 4, "disagree": 0}, "on_each_pair's_order": {"agree": 6, "disagree": 0}, "mean_difference": 0.17, "mean_absolute_difference_as_percent_of_the_mean_size": 11.8, "mean_absolute_difference_in_changes_between_members_as_percent_of_their_mean_size": 23.0}}}]}